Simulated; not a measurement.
{"formula": "Mg2InPN4", "space_group": "Pmn2_1", "property": "band gap under pressure", "method": {"name": "r²SCAN, from cells of slightly less and more volume with the shape and atoms relaxed, at 0 K", "program": "dft", "known_error": "In our tests of r²SCAN on nine mostly stiff crystals without moments, the gap's dE/d ln V was on average 1.0 eV from the measured one and its dE/dP 7 meV per GPa, though a soft crystal's error per GPa can be many times that."}, "notes": ["The remaining notes are on the crystal's structure and ground state.", "The gap in r²SCAN is typically 20 to 30% too narrow, by our tests."], "values": {"gap_slope_with_pressure_meV_per_GPa": 42.2, "gap_slope_with_log_volume_eV": -6.62, "least_direct_gap_slope_with_log_volume_eV": -6.62, "hydrostatic_bulk_modulus_GPa": 157}, "structure": {"cell": {"a": 6.433, "b": 5.662, "c": 5.23}, "sites": [["Mg", "4b", 0.2472, 0.169, 0], ["In", "2a", 0, 0.3522, 0.4981], ["P", "2a", 0, 0.676, 0.9925], ["N", "2a", 0, 0.3938, 0.0828], ["N", "2a", 0, 0.6898, 0.6775], ["N", "4b", 0.2078, 0.8188, 0.1046]], "relaxed_in": "r²SCAN", "starting_structure": "a calculated one from the Alexandria database"}, "ground_state": {"method": "r²SCAN", "program": "dft", "energy_above_hull_meV_per_atom": 8, "band_gap_eV": 2.36, "magnetic_order": "none"}, "notes_on_the_results": {"notes": ["With 2% less and more volume (steps of 0.02 in ln V), and the shape and atoms relaxed, the pressure changes by +3.27 and −3.00 GPa, which is a bulk modulus of 157 GPa. Each 1% of volume changes a by 0.31%, b by 0.36% and c by 0.33%.", "The r²SCAN gap changes by +133 meV when squeezed and by −132 meV when stretched, so dE/d ln V is −6.62 eV and dE/dP is 42.2 meV per GPa.", "The gap stays direct, so the least direct gap has nearly the same slope."]}, "run_times": {"this_property": ["r²SCAN relaxation in a fixed cell, 6 runs (16 atoms, 200 k-points): from 11 s (2 steps) to 25 s (5 steps) on 16 vCPUs (AMD EPYC), summing to 1.9 min.", "r²SCAN single point with band energies, 3 runs (16 atoms, 48 k-points, bands at 42 k-points): 11 to 19 s each on 4 vCPUs (AMD EPYC), summing to 47 s.", "Together these used 33 vCPU-minutes."]}}